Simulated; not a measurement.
{"formula": "CsRbAlF6", "space_group": "P3m1", "property": "optical response and colour of a metal", "method": {"name": "r²SCAN", "program": "dft", "known_error": "In our tests on 21 metals, its reflectance near 633 nm missed the measured one by 4 percentage points in the median, but by 19 to 28 in copper, TiN and AuAl₂, and in an earlier test by 38 in VN."}, "notes": ["The spectrum is that of independent particles, without local fields or spin–orbit coupling. The free electrons' damping isn't calculated, but taken as 0.1 eV. The transitions between bands are smeared by 0.1 eV, and their lifetimes, which would smooth peaks and dips, are left out.", "A reflectance is a flat surface's at normal incidence, and the colour is that of its mirror reflection in daylight. They and ε are means over polarisations. The film is free-standing and has that mean ε, and the sunlight is AM1.5G. The sphere is far smaller than the wavelength, and a value for a range is a mean over photon energy.", "These are the figures of the magnetic order that is given, and can change much with that order. The plasma energy and colour can be far off if the moments are false.", "The lowest plasmon is taken as the first energy at which ε₁ rises through zero with an ε₂ under 2, or under 5 if that zero is sharp. The strongest peak of energy loss can lie far higher.", "The remaining notes are on the crystal's structure and ground state.", "r²SCAN can give a metal moments that are too large, or that the real one lacks, and can choose the wrong order."], "caution": "The crystal's structure or ground state is in some doubt; see the notes after the results.", "structure": {"cell": {"a": 5.983, "c": 4.89}, "sites": [["Cs", "1a", 0, 0, 0], ["Rb", "1b", "1/3", "2/3", 0.3974], ["Al", "1c", "2/3", "1/3", 0.6883], ["F", "3d", 0.5225, 0.4775, 0.8948], ["F", "3d", 0.8097, 0.1903, 0.4794]], "relaxed_in": "r²SCAN", "starting_structure": "a calculated one from the Alexandria database"}, "values": {"unscreened_plasma_energy_of_free_electrons_eV": 0.45, "least_unscreened_plasma_energy_over_polarisations_eV": 0.28, "polarisation_of_plasmon_and_onset": "across c", "lowest_plasmon_eV": 1.12, "interband_onset_eV": null, "width_of_clear_window_above_plasmon_eV": 9.66, "reflectance_percent": {"450 nm": 4, "550 nm": 4, "633 nm": 2, "650 nm": 2}, "permittivity_at_633_nm": {"ε1": 1.8, "ε2": 0.05}, "interband_ε2": {"0.5 eV": 8.1, "0.75 eV": 4.4, "1 eV": 0.41, "1.25 eV": 0.06, "1.5 eV": 0.16, "2 eV": 0.03, "3 eV": 0.0, "5 eV": 0.0}, "colour_CIELAB": {"L*": 24, "a*": -17, "b*": 1, "C*": 17}, "sunlight_absorbed_by_an_opaque_piece_percent": 89, "daylight_through_a_10_nm_film_percent": 97, "width_of_hyperbolic_range_eV": 0.08, "absorption_of_a_small_sphere_in_water_um2_per_um3": {"400 to 700 nm": 3.1, "700 to 1350 nm": 2.7}, "mean_interband_ε2_from_800_to_2500_nm": 2.2}, "ground_state": {"method": "r²SCAN", "program": "dft", "energy_above_hull_meV_per_atom": 62, "magnetic_order": "ferromagnetic", "kind_of_order_is_decided_in_this_method": false}, "notes_on_the_results": {"notes": ["The free electrons' plasma energy is 0.45 eV (0.5 across c and 0.3 along c). The plasmon is given for light polarised across c, where the crystal conducts best. That polarisation's ε₁ first rises through zero at 0.28 eV, but with an ε₂ of 7.6 that is too damped to count as a plasmon. The lowest zero that is sharp, or has little loss, is the plasmon at 1.12 eV. By axis, the lowest plasmons are: 1.12 eV (a zero at 0.28 eV is too damped) across c and 0.99 eV along c.", "Up to 8 eV, the mean ε₂ of the transitions between bands has local peaks of 8.2 at 0.5 eV and 1.3 at 2.6 eV. For light polarised across c, the ε₂ of the transitions between bands is already over 1 at 0.3 eV, the lowest energy that is looked at, so no onset is given. But it falls under 1 higher up. Counting only energies below 5 eV, it stays there longest from 0.97 eV, and that stretch ends at 10.77 eV. It stays under 1 from the plasmon up to 10.77 eV, which is a clear window of 9.66 eV.", "Between 0.5 and 5 eV, a small sphere of it in water absorbs with its most prominent peak at 0.91 eV, where its cross-section for each volume is 23 μm² per μm³ and ε is −2.1 + 2.0i for the polarisation that absorbs most. The sphere's plasmon needs ε₁ near −3.5 and a small ε₂.", "From 1.02 eV to 1.10 eV the crystal is hyperbolic: ε₁ is negative for one polarisation and positive for another, and in both larger in size than ε₂. The loss matters least at 1.08 eV, where ε is −0.32 + 0.09i across c and 0.58 + 0.05i along c. Its lower end is set by the positive ε₁, and just beyond it ε is 0.15 + 0.15i along c. Its upper end is set by the negative ε₁, and just beyond it ε is −0.05 + 0.05i across c.", "The remaining notes are on the crystal's structure and ground state.", "The magnetic order is undecided, since the lowest states are too close to rank with confidence.", "The crystal's carriers and moments are those of holes in its anions' p bands. A functional without exact exchange spreads such holes too far, and so can a hybrid on the same symmetric structure. A real crystal would probably trap them, on single anions or in bonds between two, and not be a magnetic metal."]}, "run_times": {"this_property": ["r²SCAN single point with independent-particle optics (9 atoms, 750 k-points, 78 bands, k·p interpolation between the k-points, spin-polarised): 43 s on 16 vCPUs (Intel Xeon)."]}}